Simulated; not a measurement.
{"formula": "HgSnCl2", "space_group": "R-3m", "property": "relaxed structure and formation energy", "method": {"name": "r²SCAN+rVV10", "program": "our DFT code", "known_error": "On layered crystals in our tests, it missed measured formation enthalpies by 0.08 eV per atom and volumes by 1.9% on average. Its competing phases and elements may have used any of our builds. Put on one zero, their energies agreed within 0.13 meV per atom in nine of ten, but about one magnetic run in fifty ended in another state."}, "notes": ["The values with spin–orbit coupling rest on a further run, with no atom moved. All the others leave it out. In our tests on six compounds, our DFT code and VASP differed by 0.01 eV per atom on average in the coupling's effect on the formation energy.", "The hull is built from a list of measured and predicted phases of these elements, in the same method. Most of those were relaxed by a learned potential and then loosely by DFT, which in a few left the potential's cell as it was.", "Our list of phases has no other structure of this formula, so none was compared.", "The gap of a halide in r²SCAN+rVV10 is typically 25 to 35% too narrow, by our tests."], "structure": {"cell": {"a": 4.148, "c": 26.133}, "sites": [["Hg", "3a", 0, 0, 0], ["Sn", "3b", 0, 0, 0.5], ["Cl", "6c", 0, 0, 0.2257]], "relaxed_in": "r²SCAN+rVV10", "before_relaxation": {"source": "a calculated one from the Alexandria database", "space_group": "R-3m", "cell": {"a": 4.251, "c": 30.002}, "sites": [["Hg", "3a", 0, 0, 0], ["Sn", "3b", 0, 0, 0.5], ["Cl", "6c", 0, 0, 0.2172]]}}, "values": {"formation_energy_eV_per_atom": -0.74, "energy_above_hull_meV_per_atom": 173, "cohesive_energy_eV_per_atom": 2.45, "band_gap_eV": 1.66, "gap_is_direct": false, "least_direct_gap_eV": 2.27, "density_g_per_cm3": 4.99, "volume_Å3_per_atom": 32.45, "magnetic_order": "none", "formation_energy_with_spin_orbit_eV_per_atom": -0.709, "band_gap_with_spin_orbit_eV": 1.62, "least_direct_gap_with_spin_orbit_eV": 2.22, "dimensions_of_bonding": 2, "is_polar": false, "nearest_neighbours_Å": {"Sn–Cl": 2.85, "Hg–Cl": 3.69}, "neighbours": {"Hg": "6 Cl at 3.69 Å", "Sn": "6 Cl at 2.85 Å [SnCl₆ octahedron, angles 87 to 93°]", "Cl": "3 Sn at 2.85 Å and 3 Hg at 3.69 Å"}, "lowest_mixture_of_other_formulas": [{"formula": "SnCl2", "space_group": "Pnma", "share_of_atoms": 0.75, "formation_energy_eV_per_atom": -1.218, "structure_is_from": "the Materials Project"}, {"formula": "Hg", "share_of_atoms": 0.25}], "energy_above_that_mixture_meV_per_atom": 173}, "notes_on_the_results": {"notes": ["DFT reaches this structure both by itself and after a learned potential has taken the relaxation's first steps. No distortion of lower symmetry was looked for, except any that an order of spins or orbitals brings, so the crystal may be unstable against one.", "Through its 6 Cl, Hg shares edges with 6 Hg and 6 Sn, and corners with 6 Sn. Through its 6 Cl, Sn shares edges with 6 Hg and 6 Sn, and corners with 6 Hg.", "The strongest bonds, judged by their lengths, form layers and single Hg atoms, and the shortest contact between those is Hg–Cl at 3.69 Å.", "The formation energy is relative to solid Hg, grey Sn and Cl₂ molecules.", "No moments survive from a start with parallel spins.", "The band gap is indirect, from the zone-boundary point k = (0, 0.5, 1) to Γ. The least direct gap lies at the zone-boundary point k = (0, 0.5, 1). Here k is in the reciprocal axes of the conventional cell."]}, "run_times": {"relaxation_and_ground_state": ["The learned potential PET-MAD, first guess at the structure, which DFT may not use (4 atoms): 10 s on 4 vCPUs (AMD EPYC).", "Our DFT code, r²SCAN+rVV10 single point, 3 runs (4 atoms): from 7 s (50 k-points) to 8 s (64 k-points, spin-polarised) on 4 vCPUs (Intel Xeon), summing to 23 s.", "Our DFT code, r²SCAN+rVV10 relaxation, 5 runs (4 atoms): from 7 s (50 k-points, 2 steps) to 21 s (392 k-points, 3 steps) on 4 vCPUs (Intel Xeon), summing to 69 s.", "Our DFT code, r²SCAN+rVV10 single point with band energies, 2 runs (4 atoms, 100 k-points): 6 s (bands at 8 k-points) and 10 s (bands at 50 k-points) on 4 vCPUs (Intel Xeon).", "Our DFT code, r²SCAN+rVV10+SOC single point with band energies (4 atoms, 50 k-points, bands at 9 k-points): 9 s on 4 vCPUs (Intel Xeon).", "Together these used 8.5 vCPU-minutes."]}}